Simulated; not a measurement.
{"formula": "K2Cu4Am4S9", "space_group": "C2/m", "property": "electric field gradients and quadrupole couplings", "method": {"name": "r²SCAN", "program": "dft", "known_error": "In our tests on 74 crystals, none a known magnet or with a U, 83 quadrupole couplings lay typically 10% from the measured ones, but small ones can be far off, and in four salts with nearly degenerate d orbitals Fe's Mössbauer splittings were mostly 1.6 to 3 times too large."}, "notes": ["The gradients are for atoms at rest. Vzz is the tensor's principal value of largest size. A coupling is the size of eQVzz/h, for the isotope's tabulated quadrupole moment Q (Stone, IAEA, INDC(NDS)-0833, 2021). A site's number counts its element's sites in the structure's order.", "Spin–orbit coupling is left out, which can move the gradients at and beside Am. In our tests it moved some heavy elements' by next to nothing, and Bi's in Bi₂Se₃ by over half.", "The gradients are those of the magnetic state, whose order, uneven filling of the orbitals or slight distortion can give a site a gradient or an asymmetry that the structure's symmetry forbids. Where it makes a site's atoms differ, the largest is given. An NQR line leaves out the hyperfine field of that order, which would split it.", "The remaining notes are on the crystal's structure and ground state.", "Nearly all the compounds of Am from which the hull is built are copies of like elements' compounds, so a missing competing phase is likelier than usual.", "A partly filled 5f shell has several states in r²SCAN, and a calculation can end in one that is up to 0.1 eV per atom above the lowest, with another gap and another ranking of the magnetic orders. In our tests against measurement, r²SCAN bound trivalent americium too weakly, by about 0.8 eV for each Am atom, and tetravalent by 0.4. So it can make americium divalent where it really isn't.", "The ground state's moments on americium are the spins alone, without the orbital moments that spin–orbit coupling brings. In trivalent americium, the usual kind, the orbital moment cancels the spin, so americium may really have no moment.", "r²SCAN puts the filled 5f levels of americium too high and the empty ones too low, which can close a gap, and then makes its magnetic order unreliable.", "r²SCAN can give a metal moments that are too large, or that the real one lacks, and can choose the wrong order."], "caution": "Some of these results are doubtful; see the notes after them.", "structure": {"cell": {"a": 13.894, "b": 4.001, "c": 16.136, "beta": 110.41}, "sites": [["K", "4i", 0.0243, 0, 0.7734], ["Cu", "4i", 0.2492, 0, 0.2281], ["Cu", "4i", 0.4339, 0, 0.5406], ["Am", "4i", 0.235, 0, 0.6045], ["Am", "4i", 0.3456, 0, 0.9498], ["S", "2a", 0, 0, 0], ["S", "4i", 0.133, 0, 0.4254], ["S", "4i", 0.3029, 0, 0.1072], ["S", "4i", 0.3417, 0, 0.779], ["S", "4i", 0.391, 0, 0.3752]], "relaxed_in": "r²SCAN", "starting_structure": "a guess, made by putting other elements into another crystal's structure, with its cell estimated from like compounds, by learned potentials and a fit to DFT's volumes"}, "values": {"sites": {"K": {"Vzz_1e21_V_per_m2": -1.35, "asymmetry": 0.04, "isotope": "39K", "quadrupole_coupling_size_MHz": 1.97, "highest_NQR_line_MHz": 0.983}, "Cu1": {"Vzz_1e21_V_per_m2": 3.41, "asymmetry": 0.69, "Vzz_axis": "towards a neighbouring S", "isotope": "63Cu", "quadrupole_coupling_size_MHz": 18.1, "highest_NQR_line_MHz": 9.76}, "Cu2": {"Vzz_1e21_V_per_m2": 1.94, "asymmetry": 0.58, "Vzz_axis": "at 82° to its shortest bond (to S)", "isotope": "63Cu", "quadrupole_coupling_size_MHz": 10.3, "highest_NQR_line_MHz": 5.44}, "Am1": {"Vzz_1e21_V_per_m2": null}, "Am2": {"Vzz_1e21_V_per_m2": null}, "S1": {"Vzz_1e21_V_per_m2": -0.68, "asymmetry": 0.16, "isotope": "33S", "quadrupole_coupling_size_MHz": 1.14, "highest_NQR_line_MHz": 0.572}, "S2": {"Vzz_1e21_V_per_m2": 5.17, "asymmetry": 0.93, "isotope": "33S", "quadrupole_coupling_size_MHz": 8.68, "highest_NQR_line_MHz": 4.92}, "S3": {"Vzz_1e21_V_per_m2": 4.63, "asymmetry": 0.21, "isotope": "33S", "quadrupole_coupling_size_MHz": 7.76, "highest_NQR_line_MHz": 3.91}, "S4": {"Vzz_1e21_V_per_m2": 4.81, "asymmetry": 0.65, "isotope": "33S", "quadrupole_coupling_size_MHz": 8.07, "highest_NQR_line_MHz": 4.31}, "S5": {"Vzz_1e21_V_per_m2": 9.39, "asymmetry": 0.58, "isotope": "33S", "quadrupole_coupling_size_MHz": 15.8, "highest_NQR_line_MHz": 8.31}}}, "ground_state": {"method": "r²SCAN", "program": "dft", "energy_above_hull_meV_per_atom": 8, "magnetic_order": "ferromagnetic"}, "notes_on_the_results": {"notes": ["In 10²¹ V/m², Vzz comes out as −9.23 (asymmetry 0.73) at Am1 and +8.88 (asymmetry 0.32) at Am2. That isn't given as a value, since the f shell may be partly filled, and this calculation can't be relied on for which of its orbitals are filled.", "By Löwdin's projections, Cu1's d orbitals hold 9.74 electrons, and dxy + dx²−y² − (dxz + dyz)/2 − dz² is +0.01, with z along the axis of Vzz; Cu2's d orbitals hold 9.75 electrons, and dxy + dx²−y² − (dxz + dyz)/2 − dz² is −0.01, with z along the axis of Vzz. These counts move charge from anions to cations, so they compare only between sites with like neighbours, and to about 0.03 electron. A positive imbalance makes Vzz more positive, but uneven p orbitals, which aren't counted, often outweigh it.", "At K, S1, S2, S3, S4 and S5, a coarser mesh of k-points may change the gradient by up to a quarter, or by 0.04 × 10²¹ V/m² where it is small.", "Where the asymmetry is near 1, Vzz's sign and axis say little.", "The remaining notes are on the crystal's structure and ground state.", "Spin–orbit coupling takes the ground state's density of states at the Fermi level from 0.46 to 0.69 per eV per atom. So large a change may come from a sharp peak, and is then unreliable."]}, "run_times": {"this_property": ["r²SCAN single point with electric field gradients, 2 runs (19 atoms, spin-polarised): 3.5 min (216 k-points) and 6.7 min (480 k-points) on 16 vCPUs (Intel Xeon).", "r²SCAN single point (19 atoms, 216 k-points, spin-polarised): 4.2 min on 16 vCPUs (Intel Xeon).", "Together these used 3.8 vCPU-hours."]}}